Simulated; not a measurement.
{"series": "Guests making the same hops into vacancies of amorphous TaB₂, in which only the guest changes", "guest": "Y", "host": "amorphous TaB₂", "what": "One Y atom on a site of Ta, hopping into a vacancy of that site's element beside it. A real glass needn't diffuse by vacancies, which can close up, above all when it's warm.", "method": "Plane-wave PAW DFT in our DFT code, in neutral cells at the host's own lattice, with a Gaussian smearing of 0.1 eV and no vibrational terms. r²SCAN relaxed the atoms to about 0.025 eV/Å, and ran climbing-image elastic bands to 0.06, at the one k-point (¼, ¼, ¼) and without the program's default test that a top has only one unstable direction. Its energies are single points with a search for lower electronic states, on a shifted 2×2×2 mesh, with a smooth cutoff centred on 510 eV, and are extrapolated to no smearing. PBEsol and RPBE have the same structures, scaled to the host's volume in that functional, with no relaxation or search of their own, so a very low barrier can come out negative. They start from r²SCAN's state, or for a foreign guest from V to Ni afresh, with a moment on it.", "search": "The learned potential PET-MAD-S 1.6 tried 24 random vacancies, each with up to three of its nearest like atoms. 24 stayed open at both ends of a hop with a barrier, and each took its easiest such hop. r²SCAN ran 12 of them for the host's own atom, and these are among those that it confirmed. So they aren't a fair sample of all its sites, and probably favour that atom over a guest. A guest starts from that atom's band. The potential also relaxed three bowed paths for it, and r²SCAN ran the lowest that went another way, if that was about as low. Other neighbours' hops, and the vacancy's way back round the guest, weren't tried.", "definitions": "The substitution energy is that of exchanging a host atom for the guest, with both elements as reservoirs. It and the binding count from any lower state to which the host relaxed once its atom was put back (host_settled_by_eV). A vacancy's formation energy is against its own element too. The binding is positive where the guest makes the vacancy cheaper to form. The barrier is the path's top over its start. The activation over the host's own atom is the guest's barrier, less that atom's on the same hop and less the binding. An element's reference is its crystal, relaxed in each functional: hexagonal close-packed Y (μB an atom: 0.7 in r²SCAN, though the real metal is no magnet); body-centred cubic Ta. A rate is (kT/h) exp(−barrier/kT), with that prefactor assumed, for a guest that is already at the start. It ignores the hop back, and so is no rate of diffusion. Neighbours lie within 0.45 Å of the sum of the two covalent radii. Charges and volumes are Bader's, and are null where the program warned of unstable basins at or beside the guest, and for Be, whose charges proved erratic. Moments are Hirshfeld's, and in a host that is otherwise no magnet a small one on the cell alone may be an artefact. atoms_near lists those within 3.6 Å of the guest, by their x, y and z from it in Å. band is at the one k-point, and gives each image's distance of the guest from its start in Å, and its energy in eV. Of the other bands, an unfinished one was usually stopped as too high, so its top is no saddle, and one to no well ends under 0.05 eV below its top. band's_warnings are the program's own codes. estimated_change_at_a_relaxed_volume_eV comes from the pressures and the bulk modulus, and isn't included in any value.", "lab_check": "This sort of host hasn't been checked. In metallic glasses, changes between guests in the main method's mean activation over the host's own atom missed those in measured activation energies of diffusion by 105% of their size.", "known_errors": "Sites differ, and one guest's barriers in one host scatter by a median 60% of their mean. A missed path leaves a barrier too high. Twice as many bowed paths from another seed moved 48 barriers by a mean of 0.000 eV (0.0% of their mean size). Going from the one k-point to the mesh moved 1309 barriers of voids and vacancies by a mean of 0.05 eV (5% of their mean size), and a 3×3×3 mesh then moved 16 voids' barriers by a mean of 0.02 eV (1% of their mean size). VASP's r²SCAN, on the same structures, differed from 23 barriers by a mean of 0.005 eV (0.5% of their mean size). The test of a top's order left 13 voids' barriers unchanged, 12 of them in metallic glasses. Three more, in trial cells of nitrides, gave no comparison, as the repeat found a lower start. No larger cell was tried.", "the_host": {"cells": "3 periodic cells with no surface, chosen from four or five for a low energy and no strong Bragg peak, though so small a cell can be partly ordered or demixed. Learned potentials quenched them from the melt (NEP89, under 1 GPa, at about 40 K/ps). The learned PET-MAD-S 1.6 annealed each briefly and kept whichever of 520 or more local disturbances, swaps of unlike atoms among them, lowered it, and r²SCAN relaxed it to about zero stress. Such a glass can still settle further, and a deposited film can be more porous, less pure or crystalline.", "atoms_in_a_cell": {"B": 80, "Ta": 40}, "in_r²SCAN_without_spin": {"density_g_cm3": 11.28, "one_cell's_rough_bulk_modulus_GPa": 250, "states_at_the_Fermi_level_per_eV_and_atom": 0.24, "mean_Bader_charges_e": {"B": -0.72, "Ta": 1.44}}}, "over_the_hops": {"on_Ta_sites": {"substitution_energy_eV": {"count": 4, "mean": {"r²SCAN": 0.47, "PBEsol": 0.4, "RPBE": 0.45}, "r²SCAN's_range": [0.03, 0.85], "r²SCAN's_standard_error": 0.17, "methods'_agreement_beyond_0.05_eV": {"on_each_member's_sign": {"agree": 3, "disagree": 0, "too_close_to_tell": 1}, "on_each_pair's_order": {"agree": 6, "disagree": 0}}}, "binding_to_the_vacancy_eV": {"count": 4, "mean": {"r²SCAN": 0.34, "PBEsol": 0.29, "RPBE": 0.28}, "r²SCAN's_range": [0.12, 0.55], "r²SCAN's_standard_error": 0.1, "methods'_agreement_beyond_0.05_eV": {"on_each_member's_sign": {"agree": 4, "disagree": 0}, "on_each_pair's_order": {"agree": 4, "disagree": 0, "too_close_to_tell": 2}}}, "barrier_eV": {"count": 4, "mean": {"PBEsol": 1.33, "RPBE": 1.23}, "r²SCAN's_range": [0.09], "r²SCAN's_standard_error": 0.57, "methods'_agreement_beyond_0.05_eV": {"on_each_member's_sign": {"agree": 4, "disagree": 0}, "on_each_pair's_order": {"agree": 6, "disagree": 0}}}, "activation_over_the_host's_own_atom_eV": {"count": 4, "mean": {"PBEsol": -0.93, "RPBE": -0.89}, "r²SCAN's_range": [-1.69], "r²SCAN's_standard_error": 0.38, "methods'_agreement_beyond_0.05_eV": {"on_each_member's_sign": {"agree": 4, "disagree": 0}, "on_each_pair's_order": {"agree": 6, "disagree": 0}}}}}, "hops": [{"hop": 1, "cell": 1, "between_sites_of": "Ta", "barrier_eV": {"r²SCAN": 1.72, "PBEsol": 1.84, "RPBE": 1.66}, "end_over_start_eV": {"r²SCAN": 0.31, "PBEsol": 0.47, "RPBE": 0.3}, "substitution_energy_eV": {"r²SCAN": 0.03, "PBEsol": 0.01, "RPBE": 0.06}, "binding_to_the_vacancy_eV": {"r²SCAN": 0.23, "PBEsol": 0.16}, "activation_over_the_host's_own_atom_eV": {"r²SCAN": -0.41, "PBEsol": -0.48, "RPBE": -0.39}, "barrier_of_the_host's_own_atom_eV": {"r²SCAN": 1.9, "PBEsol": 2.16, "RPBE": 1.85}, "vacancy's_formation_energy_with_no_guest_eV": {"r²SCAN": 2.58, "PBEsol": 2.84, "RPBE": 2.42}, "log10_of_the_hop's_rate_per_s": {"100 °C": {"r²SCAN": -10.3, "PBEsol": -11.9, "RPBE": -9.5, "spread": 2.4}, "400 °C": {"r²SCAN": 0.3, "PBEsol": -0.6, "RPBE": 0.7, "spread": 1.3}}, "in_r²SCAN": {"with_no_vacancy": {"distance_from_the_site_Å": 0.1, "neighbours": {"B": {"count": 11, "shortest_Å": 2.45, "mean_Å": 2.65}, "Ta": {"count": 8, "shortest_Å": 2.98, "mean_Å": 3.17}}, "charge_e": 1.55, "volume_Å³": 12.3, "moment_μB": 0.0}, "at_the_start": {"neighbours": {"B": {"count": 11, "shortest_Å": 2.5}, "Ta": {"count": 7, "shortest_Å": 2.97, "mean_Å": 3.2}}, "charge_e": 1.61, "volume_Å³": 12.7, "moment_μB": 0.0, "atoms_near": "B 2.05 -1.43 0.15; B -1.29 -2.03 0.71; B 1.48 2.04 0.27; B 1.39 -1.29 1.72; B -0.32 -1.52 2.03; B -0.03 2.45 1.01; B 1.34 -1.87 -1.36; B -1.70 2.09 0.57; B -2.45 -1.26 -0.36; B 0.27 0.70 -2.68; Ta -0.40 2.60 -1.38; B 1.15 -0.75 -2.65; Ta -0.87 -2.02 -2.02; Ta 0.53 0.55 3.07; Ta -2.67 0.67 -1.61; Ta 3.05 0.46 1.07; Ta 2.36 1.44 -1.77; Ta 0.63 -3.43 0.67"}, "at_the_top": {"neighbours": {"B": {"count": 10, "shortest_Å": 2.39, "mean_Å": 2.71}, "Ta": {"count": 7, "shortest_Å": 2.85, "mean_Å": 3.47}}, "charge_e": 1.63, "volume_Å³": 14.0, "moment_μB": 0.0}, "moving_most_across_the_top": "the guest", "at_the_end": {"neighbours": {"B": {"count": 13, "shortest_Å": 2.49, "mean_Å": 2.7}, "Ta": {"count": 6, "shortest_Å": 3.05, "mean_Å": 3.25}}, "charge_e": 1.65, "volume_Å³": 12.8, "moment_μB": 0.0}, "jump_Å": 2.78, "neighbours_left_behind": 11, "other_atoms_that_moved_over_1_Å": [], "band": [[0.0, 0.0], [0.3, 0.41], [0.8, 1.19], [1.4, 1.68], [2.0, 1.37], [2.6, 0.48], [2.8, 0.31], [2.8, 0.29]], "moved_with_spin": false, "rise_in_the_cell's_pressure_from_start_to_top_GPa": 0.93, "estimated_change_at_a_relaxed_volume_eV": {"barrier": -0.02}}}, {"hop": 2, "cell": 1, "between_sites_of": "Ta", "barrier_eV": {"PBEsol": 2.53, "RPBE": 2.5}, "end_over_start_eV": {"r²SCAN": -0.11, "PBEsol": -0.23, "RPBE": -0.07}, "substitution_energy_eV": {"r²SCAN": 0.38, "PBEsol": 0.39, "RPBE": 0.38}, "binding_to_the_vacancy_eV": {"r²SCAN": 0.45, "PBEsol": 0.43, "RPBE": 0.39}, "activation_over_the_host's_own_atom_eV": {"PBEsol": -0.38, "RPBE": -0.22}, "barrier_of_the_host's_own_atom_eV": {"r²SCAN": 2.4, "PBEsol": 2.49, "RPBE": 2.32}, "vacancy's_formation_energy_with_no_guest_eV": {"r²SCAN": 2.21, "PBEsol": 2.64, "RPBE": 2.1}, "log10_of_the_hop's_rate_per_s": {"100 °C": {"r²SCAN": -23.0, "PBEsol": -21.3, "RPBE": -20.9, "spread": 2.1}, "400 °C": {"r²SCAN": -6.8, "PBEsol": -5.8, "RPBE": -5.6, "spread": 1.2}}, "in_r²SCAN": {"with_no_vacancy": {"distance_from_the_site_Å": 0.2, "neighbours": {"B": {"count": 12, "shortest_Å": 2.37, "mean_Å": 2.57}, "Ta": {"count": 8, "shortest_Å": 3.04, "mean_Å": 3.3}}, "charge_e": 1.58, "volume_Å³": 11.7, "moment_μB": 0.0}, "at_the_start": {"neighbours": {"B": {"count": 13, "shortest_Å": 2.37, "mean_Å": 2.62}, "Ta": {"count": 8, "shortest_Å": 3.05, "mean_Å": 3.46}}, "charge_e": 1.64, "volume_Å³": 12.1, "moment_μB": 0.0, "atoms_near": "B 1.15 2.01 0.52; B 1.04 1.12 1.91; B 1.53 -1.51 -1.21; B 0.46 -0.36 2.42; B -0.10 -2.18 -1.21; B 0.31 2.32 -0.87; B -2.48 0.35 0.01; B -2.15 -0.78 1.29; B -0.70 -1.64 1.93; B 0.90 1.34 -2.16; B 2.15 0.08 -1.83; B 2.54 1.08 0.97; Ta -1.65 1.69 -1.93; B -1.34 -0.29 2.73; Ta 1.36 -2.43 1.33; Ta 0.24 -0.70 -3.12; Ta -2.27 -1.51 -1.84; B -2.75 1.99 0.24; Ta 3.43 -0.83 -0.07; Ta -1.77 -3.06 0.47"}, "at_the_top": {"neighbours": {"B": {"count": 10, "shortest_Å": 2.22, "mean_Å": 2.53}, "Ta": {"count": 8, "shortest_Å": 2.95, "mean_Å": 3.63}}, "charge_e": 1.65, "volume_Å³": 12.9, "moment_μB": 0.0, "atoms_near": "B -2.03 -0.62 -0.64; B 2.03 1.11 -0.24; B 2.21 -0.34 0.86; B 1.08 -1.01 1.89; B 1.04 1.56 -1.55; B -1.67 -1.59 0.83; B -0.72 -1.01 2.19; B -2.42 1.02 -0.57; B -0.15 -2.38 1.40; Ta -0.96 0.93 -2.63; B 1.42 2.72 -0.47; B 1.54 0.56 -2.77; B 0.49 -2.82 -1.55; B -1.25 2.20 2.12; Ta 0.19 0.80 3.32; B 2.08 -2.14 -1.67; Ta -2.67 0.26 2.14; B 3.47 0.46 0.23; B -2.13 2.49 -1.47"}, "moving_most_across_the_top": "the guest", "at_the_end": {"neighbours": {"B": {"count": 13, "shortest_Å": 2.39}, "Ta": {"count": 7, "shortest_Å": 3.08, "mean_Å": 3.31}}, "charge_e": 1.65, "volume_Å³": 12.4, "moment_μB": 0.0}, "jump_Å": 2.43, "neighbours_left_behind": 12, "other_atoms_that_moved_over_1_Å": ["B 1.1"], "band": [[0.0, 0.0], [0.1, 0.39], [0.2, 0.91], [0.6, 1.81], [1.1, 2.57], [1.7, 1.57], [2.2, 0.18], [2.4, -0.11]], "moved_with_spin": false, "rise_in_the_cell's_pressure_from_start_to_top_GPa": 0.12, "estimated_change_at_a_relaxed_volume_eV": {"barrier": 0.0}}}, {"hop": 3, "cell": 2, "between_sites_of": "Ta", "barrier_eV": {"r²SCAN": 0.63, "PBEsol": 0.75, "RPBE": 0.68}, "end_over_start_eV": {"r²SCAN": -0.79, "PBEsol": -0.89, "RPBE": -0.72}, "substitution_energy_eV": {"r²SCAN": 0.61, "PBEsol": 0.56, "RPBE": 0.6}, "binding_to_the_vacancy_eV": {"r²SCAN": 0.12, "PBEsol": 0.11, "RPBE": 0.12}, "activation_over_the_host's_own_atom_eV": {"r²SCAN": -1.69, "PBEsol": -1.63, "RPBE": -1.59}, "barrier_of_the_host's_own_atom_eV": {"r²SCAN": 2.2, "PBEsol": 2.27, "RPBE": 2.14}, "vacancy's_formation_energy_with_no_guest_eV": {"r²SCAN": 2.17, "PBEsol": 2.62, "RPBE": 2.06}, "log10_of_the_hop's_rate_per_s": {"100 °C": {"r²SCAN": 4.3, "PBEsol": 2.8, "RPBE": 3.7, "spread": 1.5}, "400 °C": {"r²SCAN": 8.4, "PBEsol": 7.6, "RPBE": 8.1, "spread": 0.8}}, "in_r²SCAN": {"with_no_vacancy": {"distance_from_the_site_Å": 0.2, "neighbours": {"B": {"count": 12, "shortest_Å": 2.27, "mean_Å": 2.6}, "Ta": {"count": 8, "shortest_Å": 3.04, "mean_Å": 3.26}}, "charge_e": 1.57, "volume_Å³": 11.9, "moment_μB": 0.0}, "at_the_start": {"neighbours": {"B": {"count": 12, "shortest_Å": 2.27, "mean_Å": 2.59}, "Ta": {"count": 7, "shortest_Å": 3.06, "mean_Å": 3.29}}, "charge_e": 1.6, "volume_Å³": 12.2, "moment_μB": 0.0}, "at_the_top": {"neighbours": {"B": {"count": 11, "shortest_Å": 2.36, "mean_Å": 2.67}, "Ta": {"count": 7, "shortest_Å": 2.96, "mean_Å": 3.49}}, "charge_e": 1.71, "volume_Å³": 13.3, "moment_μB": 0.0, "atoms_near": "B -0.93 -1.56 1.50; B 1.66 0.77 -1.52; B 0.80 1.88 1.45; B -0.88 1.54 1.86; B -2.12 0.21 -1.47; B -1.56 -0.12 2.13; B 2.21 1.05 1.12; B 0.50 2.00 -1.88; B 1.92 -0.79 -2.01; B 2.63 -0.56 1.21; Ta 0.02 -0.20 -2.96; B -1.92 -1.37 -1.93; Ta 1.00 -0.05 2.93; Ta -2.87 -1.36 0.37; B -0.65 -2.54 -1.84; B 0.40 -2.42 2.08; B 1.96 -2.02 1.77; B -3.26 0.99 -0.61; B -0.18 3.45 -0.97"}, "moving_most_across_the_top": "the guest", "at_the_end": {"neighbours": {"B": {"count": 12, "shortest_Å": 2.39, "mean_Å": 2.61}, "Ta": {"count": 7, "shortest_Å": 2.98, "mean_Å": 3.31}}, "charge_e": 1.63, "volume_Å³": 12.5, "moment_μB": 0.0}, "jump_Å": 2.79, "neighbours_left_behind": 13, "other_atoms_that_moved_over_1_Å": [], "band": [[0.0, 0.0], [0.2, 0.15], [0.6, 0.38], [1.1, 0.61], [1.6, 0.51], [2.2, 0.2], [2.6, -0.47], [2.8, -0.79]], "other_bands'_tops_eV": ["0.61"], "moved_with_spin": false, "rise_in_the_cell's_pressure_from_start_to_top_GPa": 0.06, "estimated_change_at_a_relaxed_volume_eV": {"barrier": 0.0}}}, {"hop": 4, "cell": 3, "between_sites_of": "Ta", "barrier_eV": {"r²SCAN": 0.09, "RPBE": 0.09}, "end_over_start_eV": {"r²SCAN": -0.58, "PBEsol": -0.53, "RPBE": -0.56}, "substitution_energy_eV": {"r²SCAN": 0.85, "PBEsol": 0.64, "RPBE": 0.77}, "binding_to_the_vacancy_eV": {"r²SCAN": 0.55, "PBEsol": 0.46, "RPBE": 0.43}, "activation_over_the_host's_own_atom_eV": {"r²SCAN": -1.54, "PBEsol": -1.23, "RPBE": -1.36}, "barrier_of_the_host's_own_atom_eV": {"r²SCAN": 1.09, "PBEsol": 0.97, "RPBE": 1.02}, "vacancy's_formation_energy_with_no_guest_eV": {"r²SCAN": 2.67, "PBEsol": 2.96, "RPBE": 2.54}, "log10_of_the_hop's_rate_per_s": {"100 °C": {"r²SCAN": 11.6, "PBEsol": 10.3, "RPBE": 11.7, "spread": 1.4}, "400 °C": {"r²SCAN": 12.5, "PBEsol": 11.7, "RPBE": 12.5, "spread": 0.8}}, "in_r²SCAN": {"with_no_vacancy": {"distance_from_the_site_Å": 0.5, "neighbours": {"B": {"count": 11, "shortest_Å": 2.41}, "Ta": {"count": 8, "shortest_Å": 2.87, "mean_Å": 3.29}}, "charge_e": 1.56, "volume_Å³": 12.4, "moment_μB": 0.0}, "at_the_start": {"neighbours": {"B": {"count": 11, "shortest_Å": 2.43, "mean_Å": 2.64}, "Ta": {"count": 6, "shortest_Å": 3.06, "mean_Å": 3.29}}, "charge_e": 1.67, "volume_Å³": 13.0, "moment_μB": 0.0}, "at_the_top": {"neighbours": {"B": {"count": 10, "shortest_Å": 2.41, "mean_Å": 2.61}, "Ta": {"count": 8, "shortest_Å": 3.05, "mean_Å": 3.49}}, "charge_e": 1.68, "volume_Å³": 13.2, "moment_μB": 0.0, "atoms_near": "B -1.50 1.34 -1.32; B -0.48 0.80 2.23; B 0.40 -1.78 -1.79; B 1.87 -1.57 -0.78; B -1.81 -0.17 1.86; B 2.64 -0.03 -0.27; B -2.46 0.10 -1.02; B 1.18 1.34 2.04; B -1.24 -2.11 -1.23; B -0.16 1.68 -2.25; Ta 2.12 -0.94 1.99; Ta 1.86 0.16 -2.51; Ta -1.25 -0.33 -2.93; Ta -2.56 1.76 0.85; B -2.27 -1.78 1.57; B -2.02 -2.60 0.13; B 1.24 2.93 1.31"}, "moving_most_across_the_top": "the guest", "at_the_end": {"neighbours": {"B": {"count": 12, "shortest_Å": 2.36, "mean_Å": 2.7}, "Ta": {"count": 8, "shortest_Å": 3.02, "mean_Å": 3.38}}, "charge_e": 1.65, "volume_Å³": 12.8, "moment_μB": 0.0}, "jump_Å": 1.66, "neighbours_left_behind": 5, "other_atoms_that_moved_over_1_Å": [], "band": [[0.0, 0.0], [0.0, 0.03], [0.2, 0.05], [0.6, 0.13], [0.9, 0.02], [1.2, -0.21], [1.5, -0.45], [1.7, -0.52]], "moved_with_spin": false, "rise_in_the_cell's_pressure_from_start_to_top_GPa": 0.3, "estimated_change_at_a_relaxed_volume_eV": {"barrier": 0.0}}}], "run_times": ["r²SCAN relaxations and elastic bands in our DFT code, for a hop into a vacancy, 4 runs (119 atoms): 23 to 34 s each on one H200.", "searches for lower electronic states, and single points in r²SCAN, PBEsol and RPBE, in our DFT code, 7 runs (119 to 120 atoms): 27 to 85 s each on one H200.", "a search for paths on the learned potential PET-MAD-S 1.6, 4 runs (119 atoms): 518 to 595 s each on 4 vCPUs (Intel Xeon).", "r²SCAN relaxations and elastic bands in our DFT code, for a hop into a vacancy, 4 runs (119 atoms): 25 to 39 s each on one H100.", "searches for lower electronic states, and single points in r²SCAN, PBEsol and RPBE, in our DFT code, 8 runs (119 to 120 atoms): 27 to 91 s each on one H100.", "r²SCAN relaxations in our DFT code, of a guest on the host's site, 4 runs (120 atoms): 112 to 172 s each on 8 vCPUs (AMD EPYC 9755).", "r²SCAN relaxation of an element's crystal in our DFT code, 2 runs (1 to 2 atoms): 11 to 22 s each on 8 vCPUs (AMD EPYC).", "PBEsol relaxation of an element's crystal in our DFT code, 2 runs (1 to 2 atoms): 8 to 14 s each on 8 vCPUs (AMD EPYC).", "RPBE relaxation of an element's crystal in our DFT code, 2 runs (1 to 2 atoms): 9 to 13 s each on 8 vCPUs (AMD EPYC)."]}